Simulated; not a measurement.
{"formula": "Cu2ZnSiS4", "space_group": "Pc", "property": "point defect", "of": {"defect": "P on Si's site"}, "method": {"name": "HSE06 supercell at one k-point, with the atoms held where r²SCAN left them after a search in PBEsol, and corrected for its size", "program": "VASP 6.6.1, with our DFT code for the band gap and the permittivities, and pydefect 0.10.1 for the correction", "known_error": "Twenty donors' levels were 0.13 eV from measured ones on average, but the eight deeper than 0.1 eV were 0.3 off and the worst 1.2."}, "notes": ["Charges from +1 to −3 were calculated, in a supercell of 64 atoms whose images lie 11.5 Å apart. There, at one mean-value k-point, away from Γ, VASP relaxed 17 defect structures with PBEsol, and then, with r²SCAN, the best at each charge that the defect held. A relaxation stops, often at its first step in the second functional, once it is predicted to gain under 4 meV more in the first or 8 meV in the second, and that gain is counted. One that runs out of steps may have up to 50 meV left. The size correction (after Kumagai and Oba) uses a static permittivity of 8.5 to 9.0 by axis.", "Only the nearest neighbours are listed, so longer bonds may be left out.", "The remaining notes are on the crystal's structure and ground state.", "r²SCAN puts Cu's and Ag's filled d levels too high, so such a compound's gap is typically 0.6 to 1.1 eV too narrow, and can close."], "caution": "Some of these results are doubtful; see the notes after them.", "structure": {"cell": {"a": 6.112, "b": 6.368, "c": 9.575, "beta": 129.64}, "sites": [["Cu", "2a", 0, 0.1542, 0], ["Cu", "2a", 0.2458, 0.329, 0.7508], ["Zn", "2a", 0.747, 0.3254, 0.2467], ["Si", "2a", 0.5033, 0.1732, 0.499], ["S", "2a", 0.1566, 0.175, 0.5034], ["S", "2a", 0.3762, 0.3297, 0.2586], ["S", "2a", 0.6209, 0.1424, 0.9947], ["S", "2a", 0.8625, 0.3263, 0.7397]], "relaxed_in": "r²SCAN", "starting_structure": "a calculated one from the Materials Project"}, "values": {"host_band_gap_eV": 3.05, "stable_charges": [1, 0, -1, -2], "transition_levels": [{"charges": "+1/0", "above_valence_band_eV": 1.81, "below_conduction_band_eV": 1.24}, {"charges": "0/-1", "above_valence_band_eV": 1.86, "below_conduction_band_eV": 1.19}, {"charges": "-1/-2", "above_valence_band_eV": 2.99, "below_conduction_band_eV": 0.07}]}, "ground_state": {"method": "r²SCAN", "program": "our DFT code", "energy_above_hull_meV_per_atom": 0, "magnetic_order": "none"}, "notes_on_the_results": {"notes": ["VASP then ran HSE06 on five of the defect's structures and on the perfect cell, with the atoms held. Those are the states that were stable in r²SCAN or might become so, and the hybrid hasn't tested any other charge. The valence-band top is the perfect cell's highest level, moved by r²SCAN's step from its k-point to the true top, and the gap of 3.1 eV is HSE06's by our DFT code.", "As the Fermi level rises through the gap, the defect's charge goes from +1 to 0, then −1, then −2. (+1/0) lies 1.81 eV above the valence-band top and 1.24 eV below the conduction-band bottom. (0/−1) lies 1.86 eV above the valence-band top and 1.19 eV below the conduction-band bottom. (−1/−2) lies 2.99 eV above the valence-band top and 0.07 eV below the conduction-band bottom.", "Counting from the valence-band top, the study from r²SCAN's energies, in the same gap, has (+1/0) at 1.66 eV; (0/−1) at 1.86 eV; (−1/−2) at 2.91 eV.", "At a charge of +1, it has 4 S at 2.10 Å, where Si had 4 S at 2.15 Å. At a charge of 0, with one unpaired electron and 73% of the atoms' spin on three S and one P, it has 4 S at 2.16 to 2.26 Å, where Si had 4 S at 2.15 Å. At a charge of −1, it has 4 S at 2.23 to 2.47 Å, where Si had 4 S at 2.15 Å, and lies 0.3 Å off the site. At a charge of −2, with one unpaired electron and 46% of the atoms' spin on one P, it has 3 S at 2.23 to 2.39 Å, where Si had 4 S at 2.15 Å (of which 1 S is now 2.95 Å away), and lies 0.9 Å off the site.", "That near the conduction-band bottom, and at so high a charge, (−1/−2) may not lie in the gap at all, given the error of the correction for the cell's size.", "The charge 0 is stable by only 0.03 eV, which is within this method's error, so it may not be stable at all. HSE06 often makes so wide a gap too narrow, by a few tenths of an eV or, in the widest, by over 2 eV, so levels may lie further from one edge or both than is given, and one just inside the true gap may be missed."]}, "run_times": {"this_property": ["Our DFT code, r²SCAN single point (16 atoms, 36 k-points): 18 s on 4 vCPUs (Intel Xeon Platinum 8488C).", "Our DFT code, HSE06 single point with band energies (16 atoms, 36 k-points, bands at 3 k-points): 1.7 min on 16 vCPUs (AMD EPYC).", "Our DFT code, r²SCAN single point with band energies (16 atoms, 64 k-points, bands at 4 k-points): 24 s on 4 vCPUs (AMD EPYC).", "Our DFT code, r²SCAN DFPT Γ-point phonons, permittivity and Born charges with their ground state (16 atoms, 54 k-points, further k-points of its own for the field's response): 7.7 min on 4 vCPUs (Intel Xeon Platinum 8259CL).", "pydefect, finite-size charge corrections, 22 runs: 2 to 5 s each on 4 vCPUs, summing to 51 s.", "Its runs, timed or not, include those on the perfect crystal, and the semilocal search for the defect's structures."]}}